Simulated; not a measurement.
{"formula": "GdYS2F2", "space_group": "P4mm", "property": "refractive index and optical absorption", "method": {"name": "r²SCAN by independent particles, moved to HSE06's gap, without excitons, local fields, phonons or spin–orbit coupling", "program": "dft", "known_error": "We have no test on magnets, and in our tests on 54 other crystals with direct gaps over 1.2 eV, it missed the refractive index measured below the gap by 3% on average."}, "notes": ["In a magnet one shift for all transitions is crude, and those within an ion's own shell, which colour many such crystals, are missing. r²SCAN misplaces the f levels of Gd, so the transitions from or to them are unreliable.", "The onsets share the error of HSE06's gap. In our tests on 150 semiconductors to which it gave 1 to 4 eV, HSE06 missed the measured gap by 0.3 eV on average, and was up to about 1 eV too narrow in ionic ones.", "The remaining notes are on the crystal's structure and ground state.", "The gap in r²SCAN is typically 20 to 30% too narrow, by our tests.", "r²SCAN can choose the wrong magnetic order, or give one to a crystal that really has none."], "structure": {"cell": {"a": 3.806, "c": 6.841}, "sites": [["Gd", "1a", 0, 0, 0], ["Y", "1b", 0.5, 0.5, 0.4557], ["S", "1a", 0, 0, 0.5811], ["S", "1b", 0.5, 0.5, 0.8731], ["F", "2c", 0.5, 0, 0.2311]], "relaxed_in": "r²SCAN", "starting_structure": "a calculated one from the Open Quantum Materials Database"}, "values": {"refractive_index_at_long_wavelengths": 2.33, "electronic_permittivity": 5.43, "refractive_index_at_589_nm": 2.44, "refractive_index_at_589_nm_by_polarisation": {"across c": 2.52, "along c": 2.28}, "birefringence_at_long_wavelengths": 0.183, "birefringence_at_589_nm": 0.241, "abbe_number": null, "onset_of_direct_absorption_at_1_per_μm_eV": 2.67, "onset_above_band_gap_eV": 0.43, "onset_of_direct_absorption_at_10_per_μm_eV": 3.89, "direct_absorption_at_589_nm_per_μm": 0, "efficiency_of_an_ideal_solar_cell_0.5_μm_thick_by_direct_absorption_percent": 9.0}, "ground_state": {"method": "r²SCAN", "program": "dft", "energy_above_hull_meV_per_atom": 2, "magnetic_order": "antiferromagnetic"}, "notes_on_the_results": {"notes": ["Every transition is moved up by 0.50 eV, which makes the least direct gap 2.25 eV, as in HSE06. That is also its band gap.", "The transition across r²SCAN's least direct gap is forbidden or nearly so: its Kane energy 2|p|²/m is under 0.01 eV. The first transition at that point whose mean Kane energy is 1 eV or more lies 1.62 eV higher.", "Direct absorption that is under 1 per μm, but can still matter in a thick piece, begins at the least direct gap of 2.25 eV.", "Some polarisation reaches 1 per μm at 2.60 eV, and at 3.46 eV all of them do, a spread of 0.86 eV. By axis, it is first reached at 2.60 eV across c and 3.46 eV along c.", "Up to 9 eV, the mean ε₂, smoothed by 0.1 eV, has a peak of 11 at 6.8 eV.", "The mean index rises by 0.1140 from 656 to 486 nm, for an Abbe number of 12.7, which doesn't count, since the crystal absorbs at or near those wavelengths.", "Sunlight (AM1.5G) offers 9.8 mA/cm² above the band gap of 2.25 eV, of which a film 500 nm thick on a mirror, with no reflection at its front, absorbs 5.1. With only the radiative loss of a perfect absorber with that gap, a film's efficiency would be 9.0%."]}, "run_times": {"this_property": ["HSE06 single point with band energies (12 atoms, 32 k-points, bands at 1 k-point, spin-polarised): 30 s on 16 vCPUs (Intel Xeon).", "PBEsol+U single point (12 atoms, 16 k-points, spin-polarised): 10 s on 4 vCPUs (Intel Xeon).", "HSE06 single point (12 atoms, 32 k-points, spin-polarised): 30 s on 16 vCPUs (Intel Xeon).", "r²SCAN single point with independent-particle optics (12 atoms, 250 k-points, 130 bands, k·p interpolation between the k-points, spin-polarised): 73 s on 16 vCPUs (Intel Xeon).", "r²SCAN single point with independent-particle optics (12 atoms, 250 k-points, 1 k-point for the optics, 53 empty bands, spin-polarised): 48 s on 16 vCPUs (Intel Xeon).", "Together these used 49 vCPU-minutes."]}}